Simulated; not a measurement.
{"series": "the step the O vacancy + H₂ → 2 H on its cations, at the O vacancy of amorphous ZrO₂ in a stack of amorphous ZrO₂ on amorphous Al₂O₃, by its depth at interface 1, amorphous ZrO₂ under amorphous Al₂O₃", "what_changes": "its depth, and with it the local bonds and strain, which differ from site to site", "about": "These values are gathered from the members' own records, and the series may have further members that aren't given here. A pair of members is compared in the methods that have both. The methods disagree on it if two put it in opposite orders, each by more than any stated margin, and it's otherwise too close to tell if one is within that margin. Signs are counted likewise. A percentage is null where the mean size is within the margin. Agreement between methods doesn't show that they're right.", "quantities": [{"quantity": "the barrier from the start, in eV", "methods_and_checks": ["Plane-wave PAW DFT, with waves that fade out about a cutoff of 510 eV and end at 561, the one k-point (¼, ¼, ¼) and 0.01 eV of Gaussian smearing. A learned potential proposed each route, and r²SCAN and HSE06 each relaxed its ends and its elastic band, unless a member's note says otherwise. The other hybrids are single points on HSE06's path, and the other functionals on r²SCAN's. Each member has its own lowest route, so the partner atoms can differ, as well as what the series changes. A route has a start and an end. Each is this route's own local minimum, with the reactants or the products side by side, and their lowest form can lie well under it. A site alone was relaxed once from the clean stack's structure, with no search for lower forms. Against 10 measured activation energies of H₂'s reaction with dangling bonds and of the H's loss, with zero-point terms, HSE06 was 0.35 eV off on average (16% of their size). That missed our marks, but beat predicting no change between like cases. The others' mean misses were: HISS 0.36 eV (17%), r²SCAN 0.39 eV (18%). At the Si and Ge of a channel, its barriers counted from H₂ in the gas were on average 0.33 eV too low (21%), and its energies to free an H atom 0.48 eV too high (18%). Some of the measured barriers count from H₂ dissolved in the oxide, which could move that first error by 0.1 eV (6%) either way. Those are all in Si, SiGe, SiC or SiO₂, and no other material's, passivant's or step's energy was checked."], "members": [{"member": "at a depth of 0.6 Å (O210, which was bonded to three Zr)", "note": "In HSE06 and r²SCAN the start's H₂ is stretched, so it is bound to the site and not free. In HSE06 and r²SCAN the program warned that an end may lie above its minimum, which would make the barrier from it too low. In HSE06 and r²SCAN the start lies under 0.03 eV below the top, and so is hardly a minimum. In HSE06 the path from the start has to climb at least 0.42 eV out of a well past the top, which is more than its barrier. So no rate is given that way. In HSE06 the path passes a well of at least 0.42 eV, so it is more than one step, and only one of its tops was climbed. In r²SCAN the path from the start has to climb at least 0.39 eV out of a well past the top, which is more than its barrier. So no rate is given that way. In r²SCAN the path passes a well of at least 0.39 eV, so it is more than one step, and only one of its tops was climbed.", "HSE06": 0.02, "HISS": 0.02, "r²SCAN": 0.01, "r²SCAN+rVV10": 0.01, "RPBE": 0.03}, {"member": "at a depth of 5.4 Å (O56, which was bonded to three Zr)", "note": "In HSE06 and r²SCAN the start reacted as it relaxed, so it was relaxed again with Zr5–H251, Zr9–H251 and Zr26–H252 held apart, at about a learned potential's distance. It is no minimum, and energies that count from it depend on that distance. In HSE06 and r²SCAN the start's H₂ is stretched, so it is bound to the site and not free. In HSE06 and r²SCAN the program warned that the band's barrier is doubtful. In HSE06 and r²SCAN no point of the path is higher than its start, which stands for the top. In HSE06 and r²SCAN the path from the start has to climb at least 0.23 eV out of a well past the top, which is more than its barrier. So no rate is given that way. In HSE06 and r²SCAN the path passes a well of at least 0.23 eV, so it is more than one step, and only one of its tops was climbed. The two paths differ in whether Zr16–O52 changes, so some of the functionals' spread may come from that.", "HSE06": 0.0, "HISS": 0.0, "r²SCAN": 0.0, "r²SCAN+rVV10": 0.0, "RPBE": 0.0}], "agreement": {"margin": 0.05, "all methods": {"on_each_member's_sign": {"agree": 0, "disagree": 0, "too_close_to_tell": 2}, "on_each_pair's_order": {"agree": 0, "disagree": 0, "too_close_to_tell": 1}}, "HISS against HSE06": {"on_each_member's_sign": {"agree": 0, "disagree": 0, "too_close_to_tell": 2}, "on_each_pair's_order": {"agree": 0, "disagree": 0, "too_close_to_tell": 1}, "mean_difference": 0.0, "mean_absolute_difference_as_percent_of_the_mean_size": null, "mean_absolute_difference_in_changes_between_members_as_percent_of_their_mean_size": null}, "r²SCAN against HSE06": {"on_each_member's_sign": {"agree": 0, "disagree": 0, "too_close_to_tell": 2}, "on_each_pair's_order": {"agree": 0, "disagree": 0, "too_close_to_tell": 1}, "mean_difference": -0.005, "mean_absolute_difference_as_percent_of_the_mean_size": null, "mean_absolute_difference_in_changes_between_members_as_percent_of_their_mean_size": null}, "r²SCAN+rVV10 against HSE06": {"on_each_member's_sign": {"agree": 0, "disagree": 0, "too_close_to_tell": 2}, "on_each_pair's_order": {"agree": 0, "disagree": 0, "too_close_to_tell": 1}, "mean_difference": -0.005, "mean_absolute_difference_as_percent_of_the_mean_size": null, "mean_absolute_difference_in_changes_between_members_as_percent_of_their_mean_size": null}, "RPBE against HSE06": {"on_each_member's_sign": {"agree": 0, "disagree": 0, "too_close_to_tell": 2}, "on_each_pair's_order": {"agree": 0, "disagree": 0, "too_close_to_tell": 1}, "mean_difference": 0.005, "mean_absolute_difference_as_percent_of_the_mean_size": null, "mean_absolute_difference_in_changes_between_members_as_percent_of_their_mean_size": null}}}, {"quantity": "the reverse barrier, in eV", "methods_and_checks": ["Plane-wave PAW DFT, with waves that fade out about a cutoff of 510 eV and end at 561, the one k-point (¼, ¼, ¼) and 0.01 eV of Gaussian smearing. A learned potential proposed each route, and r²SCAN and HSE06 each relaxed its ends and its elastic band, unless a member's note says otherwise. The other hybrids are single points on HSE06's path, and the other functionals on r²SCAN's. Each member has its own lowest route, so the partner atoms can differ, as well as what the series changes. A route has a start and an end. Each is this route's own local minimum, with the reactants or the products side by side, and their lowest form can lie well under it. A site alone was relaxed once from the clean stack's structure, with no search for lower forms. Against 10 measured activation energies of H₂'s reaction with dangling bonds and of the H's loss, with zero-point terms, HSE06 was 0.35 eV off on average (16% of their size). That missed our marks, but beat predicting no change between like cases. The others' mean misses were: HISS 0.36 eV (17%), r²SCAN 0.39 eV (18%). At the Si and Ge of a channel, its barriers counted from H₂ in the gas were on average 0.33 eV too low (21%), and its energies to free an H atom 0.48 eV too high (18%). Some of the measured barriers count from H₂ dissolved in the oxide, which could move that first error by 0.1 eV (6%) either way. Those are all in Si, SiGe, SiC or SiO₂, and no other material's, passivant's or step's energy was checked."], "members": [{"member": "at a depth of 0.6 Å (O210, which was bonded to three Zr)", "note": "In HSE06 and r²SCAN the start's H₂ is stretched, so it is bound to the site and not free. In HSE06 and r²SCAN the program warned that an end may lie above its minimum, which would make the barrier from it too low. In HSE06 and r²SCAN the start lies under 0.03 eV below the top, and so is hardly a minimum. In HSE06 the path from the start has to climb at least 0.42 eV out of a well past the top, which is more than its barrier. So no rate is given that way. In HSE06 the path passes a well of at least 0.42 eV, so it is more than one step, and only one of its tops was climbed. In r²SCAN the path from the start has to climb at least 0.39 eV out of a well past the top, which is more than its barrier. So no rate is given that way. In r²SCAN the path passes a well of at least 0.39 eV, so it is more than one step, and only one of its tops was climbed.", "HSE06": 1.18, "HISS": 1.31, "r²SCAN": 1.12, "r²SCAN+rVV10": 1.11, "RPBE": 0.99}, {"member": "at a depth of 5.4 Å (O56, which was bonded to three Zr)", "note": "In HSE06 and r²SCAN the start reacted as it relaxed, so it was relaxed again with Zr5–H251, Zr9–H251 and Zr26–H252 held apart, at about a learned potential's distance. It is no minimum, and energies that count from it depend on that distance. In HSE06 and r²SCAN the start's H₂ is stretched, so it is bound to the site and not free. In HSE06 and r²SCAN the program warned that the band's barrier is doubtful. In HSE06 and r²SCAN no point of the path is higher than its start, which stands for the top. In HSE06 and r²SCAN the path from the start has to climb at least 0.23 eV out of a well past the top, which is more than its barrier. So no rate is given that way. In HSE06 and r²SCAN the path passes a well of at least 0.23 eV, so it is more than one step, and only one of its tops was climbed. The two paths differ in whether Zr16–O52 changes, so some of the functionals' spread may come from that.", "HSE06": 1.63, "HISS": 1.76, "r²SCAN": 1.61, "r²SCAN+rVV10": 1.6, "RPBE": 1.43}], "agreement": {"margin": 0.05, "all methods": {"on_each_member's_sign": {"agree": 2, "disagree": 0}, "on_each_pair's_order": {"agree": 1, "disagree": 0}}, "HISS against HSE06": {"on_each_member's_sign": {"agree": 2, "disagree": 0}, "on_each_pair's_order": {"agree": 1, "disagree": 0}, "mean_difference": 0.13, "mean_absolute_difference_as_percent_of_the_mean_size": 9.3, "mean_absolute_difference_in_changes_between_members_as_percent_of_their_mean_size": 0.0}, "r²SCAN against HSE06": {"on_each_member's_sign": {"agree": 2, "disagree": 0}, "on_each_pair's_order": {"agree": 1, "disagree": 0}, "mean_difference": -0.04, "mean_absolute_difference_as_percent_of_the_mean_size": 2.8, "mean_absolute_difference_in_changes_between_members_as_percent_of_their_mean_size": 8.9}, "r²SCAN+rVV10 against HSE06": {"on_each_member's_sign": {"agree": 2, "disagree": 0}, "on_each_pair's_order": {"agree": 1, "disagree": 0}, "mean_difference": -0.05, "mean_absolute_difference_as_percent_of_the_mean_size": 3.6, "mean_absolute_difference_in_changes_between_members_as_percent_of_their_mean_size": 8.9}, "RPBE against HSE06": {"on_each_member's_sign": {"agree": 2, "disagree": 0}, "on_each_pair's_order": {"agree": 1, "disagree": 0}, "mean_difference": -0.195, "mean_absolute_difference_as_percent_of_the_mean_size": 13.9, "mean_absolute_difference_in_changes_between_members_as_percent_of_their_mean_size": 2.2}}}, {"quantity": "the reaction energy, in eV", "methods_and_checks": ["Plane-wave PAW DFT, with waves that fade out about a cutoff of 510 eV and end at 561, the one k-point (¼, ¼, ¼) and 0.01 eV of Gaussian smearing. A learned potential proposed each route, and r²SCAN and HSE06 each relaxed its ends and its elastic band, unless a member's note says otherwise. The other hybrids are single points on HSE06's path, and the other functionals on r²SCAN's. Each member has its own lowest route, so the partner atoms can differ, as well as what the series changes. A route has a start and an end. Each is this route's own local minimum, with the reactants or the products side by side, and their lowest form can lie well under it. A site alone was relaxed once from the clean stack's structure, with no search for lower forms. Against 10 measured activation energies of H₂'s reaction with dangling bonds and of the H's loss, with zero-point terms, HSE06 was 0.35 eV off on average (16% of their size). That missed our marks, but beat predicting no change between like cases. The others' mean misses were: HISS 0.36 eV (17%), r²SCAN 0.39 eV (18%). At the Si and Ge of a channel, its barriers counted from H₂ in the gas were on average 0.33 eV too low (21%), and its energies to free an H atom 0.48 eV too high (18%). Some of the measured barriers count from H₂ dissolved in the oxide, which could move that first error by 0.1 eV (6%) either way. Those are all in Si, SiGe, SiC or SiO₂, and no other material's, passivant's or step's energy was checked."], "members": [{"member": "at a depth of 0.6 Å (O210, which was bonded to three Zr)", "note": "In HSE06 and r²SCAN the start's H₂ is stretched, so it is bound to the site and not free. In HSE06 and r²SCAN the program warned that an end may lie above its minimum, which would make the barrier from it too low. In HSE06 and r²SCAN the start lies under 0.03 eV below the top, and so is hardly a minimum. In HSE06 the path from the start has to climb at least 0.42 eV out of a well past the top, which is more than its barrier. So no rate is given that way. In HSE06 the path passes a well of at least 0.42 eV, so it is more than one step, and only one of its tops was climbed. In r²SCAN the path from the start has to climb at least 0.39 eV out of a well past the top, which is more than its barrier. So no rate is given that way. In r²SCAN the path passes a well of at least 0.39 eV, so it is more than one step, and only one of its tops was climbed.", "HSE06": -1.17, "HISS": -1.29, "r²SCAN": -1.11, "r²SCAN+rVV10": -1.1, "RPBE": -0.96}, {"member": "at a depth of 5.4 Å (O56, which was bonded to three Zr)", "note": "In HSE06 and r²SCAN the start reacted as it relaxed, so it was relaxed again with Zr5–H251, Zr9–H251 and Zr26–H252 held apart, at about a learned potential's distance. It is no minimum, and energies that count from it depend on that distance. In HSE06 and r²SCAN the start's H₂ is stretched, so it is bound to the site and not free. In HSE06 and r²SCAN the program warned that the band's barrier is doubtful. In HSE06 and r²SCAN no point of the path is higher than its start, which stands for the top. In HSE06 and r²SCAN the path from the start has to climb at least 0.23 eV out of a well past the top, which is more than its barrier. So no rate is given that way. In HSE06 and r²SCAN the path passes a well of at least 0.23 eV, so it is more than one step, and only one of its tops was climbed. The two paths differ in whether Zr16–O52 changes, so some of the functionals' spread may come from that.", "HSE06": -1.63, "HISS": -1.76, "r²SCAN": -1.61, "r²SCAN+rVV10": -1.6, "RPBE": -1.43}], "agreement": {"margin": 0.05, "all methods": {"on_each_member's_sign": {"agree": 2, "disagree": 0}, "on_each_pair's_order": {"agree": 1, "disagree": 0}}, "HISS against HSE06": {"on_each_member's_sign": {"agree": 2, "disagree": 0}, "on_each_pair's_order": {"agree": 1, "disagree": 0}, "mean_difference": -0.125, "mean_absolute_difference_as_percent_of_the_mean_size": 8.9, "mean_absolute_difference_in_changes_between_members_as_percent_of_their_mean_size": 2.2}, "r²SCAN against HSE06": {"on_each_member's_sign": {"agree": 2, "disagree": 0}, "on_each_pair's_order": {"agree": 1, "disagree": 0}, "mean_difference": 0.04, "mean_absolute_difference_as_percent_of_the_mean_size": 2.9, "mean_absolute_difference_in_changes_between_members_as_percent_of_their_mean_size": 8.7}, "r²SCAN+rVV10 against HSE06": {"on_each_member's_sign": {"agree": 2, "disagree": 0}, "on_each_pair's_order": {"agree": 1, "disagree": 0}, "mean_difference": 0.05, "mean_absolute_difference_as_percent_of_the_mean_size": 3.6, "mean_absolute_difference_in_changes_between_members_as_percent_of_their_mean_size": 8.7}, "RPBE against HSE06": {"on_each_member's_sign": {"agree": 2, "disagree": 0}, "on_each_pair's_order": {"agree": 1, "disagree": 0}, "mean_difference": 0.205, "mean_absolute_difference_as_percent_of_the_mean_size": 14.6, "mean_absolute_difference_in_changes_between_members_as_percent_of_their_mean_size": 2.2}}}, {"quantity": "the top's height over the separated reactants, with the site neutral, any molecule in the gas and any carrier at the band edge of amorphous ZrO₂, in eV", "methods_and_checks": ["Plane-wave PAW DFT, with waves that fade out about a cutoff of 510 eV and end at 561, the one k-point (¼, ¼, ¼) and 0.01 eV of Gaussian smearing. A learned potential proposed each route, and r²SCAN and HSE06 each relaxed its ends and its elastic band, unless a member's note says otherwise. The other hybrids are single points on HSE06's path, and the other functionals on r²SCAN's. Each member has its own lowest route, so the partner atoms can differ, as well as what the series changes. A route has a start and an end. Each is this route's own local minimum, with the reactants or the products side by side, and their lowest form can lie well under it. A site alone was relaxed once from the clean stack's structure, with no search for lower forms. Against 10 measured activation energies of H₂'s reaction with dangling bonds and of the H's loss, with zero-point terms, HSE06 was 0.35 eV off on average (16% of their size). That missed our marks, but beat predicting no change between like cases. The others' mean misses were: HISS 0.36 eV (17%), r²SCAN 0.39 eV (18%). At the Si and Ge of a channel, its barriers counted from H₂ in the gas were on average 0.33 eV too low (21%), and its energies to free an H atom 0.48 eV too high (18%). Some of the measured barriers count from H₂ dissolved in the oxide, which could move that first error by 0.1 eV (6%) either way. Those are all in Si, SiGe, SiC or SiO₂, and no other material's, passivant's or step's energy was checked."], "members": [{"member": "at a depth of 0.6 Å (O210, which was bonded to three Zr)", "note": "In HSE06 and r²SCAN the start's H₂ is stretched, so it is bound to the site and not free. In HSE06 and r²SCAN the program warned that an end may lie above its minimum, which would make the barrier from it too low. In HSE06 and r²SCAN the start lies under 0.03 eV below the top, and so is hardly a minimum. In HSE06 the path from the start has to climb at least 0.42 eV out of a well past the top, which is more than its barrier. So no rate is given that way. In HSE06 the path passes a well of at least 0.42 eV, so it is more than one step, and only one of its tops was climbed. In r²SCAN the path from the start has to climb at least 0.39 eV out of a well past the top, which is more than its barrier. So no rate is given that way. In r²SCAN the path passes a well of at least 0.39 eV, so it is more than one step, and only one of its tops was climbed.", "HSE06": 0.58, "HISS": 0.56, "r²SCAN": 0.49, "r²SCAN+rVV10": 0.38, "RPBE": 0.88}, {"member": "at a depth of 5.4 Å (O56, which was bonded to three Zr)", "note": "In HSE06 and r²SCAN the start reacted as it relaxed, so it was relaxed again with Zr5–H251, Zr9–H251 and Zr26–H252 held apart, at about a learned potential's distance. It is no minimum, and energies that count from it depend on that distance. In HSE06 and r²SCAN the start's H₂ is stretched, so it is bound to the site and not free. In HSE06 and r²SCAN the program warned that the band's barrier is doubtful. In HSE06 and r²SCAN no point of the path is higher than its start, which stands for the top. In HSE06 and r²SCAN the path from the start has to climb at least 0.23 eV out of a well past the top, which is more than its barrier. So no rate is given that way. In HSE06 and r²SCAN the path passes a well of at least 0.23 eV, so it is more than one step, and only one of its tops was climbed. The two paths differ in whether Zr16–O52 changes, so some of the functionals' spread may come from that.", "HSE06": 0.13, "HISS": 0.11, "r²SCAN": 0.07, "r²SCAN+rVV10": -0.06, "RPBE": 0.42}], "agreement": {"margin": 0.05, "all methods": {"on_each_member's_sign": {"agree": 1, "disagree": 1}, "on_each_pair's_order": {"agree": 1, "disagree": 0}}, "HISS against HSE06": {"on_each_member's_sign": {"agree": 2, "disagree": 0}, "on_each_pair's_order": {"agree": 1, "disagree": 0}, "mean_difference": -0.02, "mean_absolute_difference_as_percent_of_the_mean_size": 5.6, "mean_absolute_difference_in_changes_between_members_as_percent_of_their_mean_size": 0.0}, "r²SCAN against HSE06": {"on_each_member's_sign": {"agree": 2, "disagree": 0}, "on_each_pair's_order": {"agree": 1, "disagree": 0}, "mean_difference": -0.075, "mean_absolute_difference_as_percent_of_the_mean_size": 21.1, "mean_absolute_difference_in_changes_between_members_as_percent_of_their_mean_size": 6.7}, "r²SCAN+rVV10 against HSE06": {"on_each_member's_sign": {"agree": 1, "disagree": 1}, "on_each_pair's_order": {"agree": 1, "disagree": 0}, "mean_difference": -0.195, "mean_absolute_difference_as_percent_of_the_mean_size": 54.9, "mean_absolute_difference_in_changes_between_members_as_percent_of_their_mean_size": 2.2}, "RPBE against HSE06": {"on_each_member's_sign": {"agree": 2, "disagree": 0}, "on_each_pair's_order": {"agree": 1, "disagree": 0}, "mean_difference": 0.295, "mean_absolute_difference_as_percent_of_the_mean_size": 83.1, "mean_absolute_difference_in_changes_between_members_as_percent_of_their_mean_size": 2.2}}}]}